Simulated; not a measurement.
{"formula": "Ta4CuGe", "space_group": "I422", "property": "phonon-limited electrical resistivity", "method": {"name": "Harmonic phonons and their coupling to the electrons by linear response in PBEsol, with spin–orbit coupling, and then the Boltzmann equation, whose result our own script scales to the converged plasma energy", "program": "dft", "known_error": "In our tests on 16 heavy metals it gave 0.6 to 1.3 times the measured resistivities, and typically 0.85 times."}, "notes": ["The mesh of phonons stands for a supercell 15 Å wide. The electrons' smearing of 0.4 eV, with which the phonons were calculated, can hide a weak charge-density wave. For the sums over the Fermi surface, the phonons and their coupling were interpolated onto a much denser mesh.", "The resistivity that is given without an axis is the inverse of the conductivity's mean over directions, the mean free path is a mean too, and the plasma energy a root mean square.", "In our tests on 19 superconductors, which were without spin–orbit coupling, λ in PBEsol missed the value inferred from experiment by a factor of 1.4 on average.", "It's in PBEsol since we don't run r²SCAN's linear response with spin–orbit coupling."], "caution": "Some of these results are doubtful; see the notes after them.", "structure": {"cell": {"a": 6.235, "c": 5.023}, "sites": [["Ta", "8j", 0.1574, 0.6574, 0.25], ["Cu", "2a", 0, 0, 0], ["Ge", "2b", 0, 0, 0.5]], "relaxed_in": "r²SCAN", "starting_structure": "a guess, made by putting other elements into another crystal's structure, and relaxing or resizing it with learned potentials"}, "values": {"resistivity_300K_microohm_cm": 42, "resistivity_by_axis_300K_microohm_cm": {"a": 56, "c": 28}, "resistivity_rise_300K_percent_per_K": 0.35, "resistivity_77K_microohm_cm": 7.6, "resistivity_of_8nm_wire_along_best_of_three_axes_300K_microohm_cm": 34, "current_weighted_mean_free_path_300K_nm": 4.4, "drude_lifetime_300K_fs": 10, "electronic_thermal_conductivity_by_wiedemann_franz_300K_W_per_m_K": 18, "plasma_energy_eV": 3.4, "plasma_energy_by_axis_eV": {"a": 2.8, "c": 4.4}, "root_mean_square_fermi_speed_1e6_m_per_s": 0.36, "states_of_both_spins_at_fermi_level_per_eV_per_atom": 0.56, "electron_phonon_coupling_lambda": 0.4, "transport_electron_phonon_coupling": 0.42, "phonon_energy_below_which_half_of_the_transport_coupling_lies_meV": 13, "phonon_energy_below_which_half_of_the_resistivity_at_77K_lies_meV": 13}, "ground_state": {"method": "r²SCAN", "program": "dft", "energy_above_hull_meV_per_atom": 0, "magnetic_order": "none"}, "notes_on_the_results": {"notes": ["The values aren't for the structure given, but for the one to which it relaxes again in PBEsol without spin–orbit coupling, where its volume is 1.5% smaller.", "In μΩ cm, the resistivity is 1207 times the transport coupling, λ_tr, over the square of the plasma energy in eV, times 0.97 for how fully 300 K excites the phonons, and times 1.00 for the rest: the current favours the states that scatter least, and the bands change within kT of the Fermi level. The rise with temperature and the value at 77 K are by Ziman's formula, which at 77 K lay 10 to 80% above the full Boltzmann equation in our tests.", "The wire is a square one along c, the best of three directions at right angles, whose walls scatter every electron diffusely. Wires in other directions may differ: in our two tests on cubic metals, they gave up to 7% more in NiAl, and about twice as much in ReO₃.", "The mean free path isn't scaled to the converged plasma energy, and its convergence with the mesh for the Fermi surface wasn't checked. With an eighth of the points on the mesh for the Fermi surface, the resistivity comes out 1% lower, and changes by up to 3% along single directions, and the wire's differs by 2%. The full mesh's density of states is within 3% of the converged one. The phonons' own mesh wasn't refined. The phonons were calculated directly at none of the wavevectors that would double the primitive cell, so an instability there could be missed."]}, "run_times": {"this_property": ["PBEsol single point, 2 runs (6 atoms): 9 s (96 k-points) and 16 s (10×10×10 k-mesh) on 4 vCPUs (Intel Xeon).", "PBEsol relaxation (6 atoms, 360 k-points, 6 steps): 22 s on 4 vCPUs (Intel Xeon).", "PBEsol+SOC DFPT electron–phonon coupling with its ground state, Boltzmann resistivity and Eliashberg equations (6 atoms, 6×6×6 k-mesh, 3×3×3 q-mesh, 16×16×16 fine k- and q-mesh): 18 min on 60 vCPUs (Intel Xeon).", "Together these used 18 vCPU-hours."]}}